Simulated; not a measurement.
{"formula": "CsSr2Nb3O10", "space_group": "P4/mmm", "property": "refractive index and optical absorption", "method": {"name": "r²SCAN by independent particles, moved to HSE06's gap, without excitons, local fields, phonons or spin–orbit coupling", "program": "dft", "known_error": "In our tests on 54 crystals with direct gaps over 1.2 eV, it missed the refractive index measured below the gap by 3% on average, while Abbe numbers were about a quarter too high, and absorption near the edge was often only half the measured."}, "notes": ["The onsets share the error of HSE06's gap. In our tests on 25 oxides of early transition metals to which it gave 2 to 4 eV, HSE06 missed the measured gap, mostly an edge of absorption, by 0.4 eV on average, and was usually too wide.", "The remaining notes are on the crystal's structure and ground state.", "The gap in r²SCAN is typically 20 to 30% too narrow, by our tests."], "structure": {"cell": {"a": 3.944, "c": 15.415}, "sites": [["Cs", "1a", 0, 0, 0], ["Sr", "2g", 0, 0, 0.3562], ["Nb", "1d", 0.5, 0.5, 0.5], ["Nb", "2h", 0.5, 0.5, 0.2178], ["O", "2e", 0, 0.5, 0.5], ["O", "2h", 0.5, 0.5, 0.1036], ["O", "2h", 0.5, 0.5, 0.3736], ["O", "4i", 0, 0.5, 0.2443]], "relaxed_in": "r²SCAN", "starting_structure": "a calculated one from the Materials Project"}, "values": {"refractive_index_at_long_wavelengths": 2.04, "electronic_permittivity": 4.15, "refractive_index_at_589_nm": 2.09, "refractive_index_at_589_nm_by_polarisation": {"across c": 2.08, "along c": 2.12}, "birefringence_at_long_wavelengths": 0.044, "birefringence_at_589_nm": 0.038, "abbe_number": 26, "onset_of_direct_absorption_at_1_per_μm_eV": 4.02, "onset_above_band_gap_eV": 1.13, "onset_of_direct_absorption_at_10_per_μm_eV": 5.06, "direct_absorption_at_589_nm_per_μm": 0, "efficiency_of_an_ideal_solar_cell_0.5_μm_thick_by_direct_absorption_percent": 0.0}, "ground_state": {"method": "r²SCAN", "program": "dft", "energy_above_hull_meV_per_atom": 0, "magnetic_order": "none"}, "notes_on_the_results": {"notes": ["Every transition is moved up by 0.98 eV, which makes the least direct gap 3.35 eV, as in HSE06. The band gap in HSE06 is 2.89 eV, and without phonons nothing is absorbed between the two.", "The transition across r²SCAN's least direct gap, at Γ, is forbidden or nearly so: its Kane energy 2|p|²/m is under 0.01 eV. The first transition at that point whose mean Kane energy is 1 eV or more lies 0.89 eV higher.", "Direct absorption that is under 1 per μm, but can still matter in a thick piece, begins at the least direct gap of 3.35 eV.", "Some polarisation reaches 1 per μm at 4.00 eV, and at 5.19 eV all of them do, a spread of 1.20 eV. By axis, it is first reached at 4.00 eV across c and 5.19 eV along c. In between, the strongest absorption falls back to 1.6 per μm, at 4.14 eV.", "Up to 10 eV, the mean ε₂, smoothed, has a peak of 6.0 at 6.5 eV.", "Sunlight (AM1.5G) offers 2.5 mA/cm² above the band gap of 2.89 eV, of which a film 500 nm thick on a mirror, with no reflection at its front, absorbs 0.0 by direct transitions. With only the radiative loss of a perfect absorber with that gap, a film's efficiency would be 0.0%. With so indirect a gap a real film also absorbs with a phonon's help, as silicon does, and could be far more efficient."]}, "run_times": {"this_property": ["HSE06 single point with band energies (16 atoms, 36 k-points, bands at 4 k-points): 20 s on 16 vCPUs (AMD EPYC).", "r²SCAN single point with independent-particle optics, 2 runs (16 atoms, 64 k-points): 13 s (1 k-point for the optics, 49 empty bands) and 3.8 min (76 empty bands) on 4 vCPUs (AMD EPYC).", "Together these used 21 vCPU-minutes."]}}